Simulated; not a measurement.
{"formula": "SrRh2(P2O7)2", "space_group": "P-1", "property": "Seebeck coefficient against doping and temperature", "of": {"carriers": "electrons"}, "method": {"name": "Boltzmann equation at a constant relaxation time, on r²SCAN's bands with spin–orbit coupling", "program": "The DFT code and BoltzTraP2 26.3.1", "known_error": "In our only tests with gaps over 1 eV in r²SCAN, on three oxides and TiCoSb, whose gaps reach 2.2 eV, it fell short of all 14 measured coefficients, typically by a third."}, "notes": ["BoltzTraP2 interpolated the bands from 365 k-points that symmetry leaves distinct, and misses further points near the edges by about 1 meV.", "Each mass is that of one parabolic band with as many electrons and the same conductivity or Seebeck coefficient.", "While one sign of carrier conducts, the coefficient depends on how the relaxation time changes with energy, and not on its length. The second set of values has scattering in proportion to the density of states, which in doped crystals missed measurements by more, nearly always falling short, and sometimes had the wrong sign.", "The highest power factor is sought among the dopings of 10¹⁷ to 10²¹ per cm³ that give the coefficient the carriers' own sign, and leave the Fermi level within 0.5 eV of the gap.", "Doping only moves the Fermi level in the static crystal's bands, which is crude at 10²¹ per cm³. Phonon drag and polarons are left out, and whether the crystal can be so doped or so heated isn't calculated.", "The remaining notes are on the crystal's structure and ground state.", "In our tests on compounds of Rh, Ir, Pd, Pt or Au with oxygen or a halogen, the gap in r²SCAN was typically 30 to 50% narrower than HSE06's, which may itself be too wide."], "caution": "Some of these results are doubtful; see the notes after them.", "structure": {"cell": {"a": 4.785, "b": 7.136, "c": 7.758, "alpha": 91.18, "beta": 91.66, "gamma": 107.78}, "sites": [["Sr", "1a", 0, 0, 0], ["Rh", "1b", 0, 0, 0.5], ["Rh", "1e", 0.5, 0.5, 0], ["P", "2i", 0.0507, 0.6309, 0.7617], ["P", "2i", 0.3784, 0.7593, 0.3073], ["O", "2i", 0.0892, 0.3522, 0.0646], ["O", "2i", 0.1043, 0.8272, 0.677], ["O", "2i", 0.1759, 0.8901, 0.2968], ["O", "2i", 0.1789, 0.5404, 0.3488], ["O", "2i", 0.3377, 0.5852, 0.7839], ["O", "2i", 0.3969, 0.1974, 0.5471], ["O", "2i", 0.4986, 0.758, 0.124]], "relaxed_in": "r²SCAN", "starting_structure": "a guess, made by putting other elements into another crystal's structure, and relaxing or resizing it with learned potentials"}, "values": {"net_doping_per_cm3": [1e+18, 1e+19, 1e+20, 1e+21], "seebeck_coefficient_microvolt_per_K": {"300 K": [-623, -426, -240, -99], "600 K": [-725, -527, -331, -146], "900 K": [-761, -563, -365, -168]}, "seebeck_coefficient_with_scattering_by_density_of_states_microvolt_per_K": {"300 K": [-537, -341, -158, -49], "600 K": [-650, -452, -259, -97], "900 K": [-708, -510, -314, -131]}, "seebeck_coefficient_by_axis_microvolt_per_K": {"best conducting": {"300 K": [-628, -431, -245, -103], "600 K": [-730, -532, -336, -149], "900 K": [-762, -564, -366, -167]}, "second": {"300 K": [-613, -416, -228, -80], "600 K": [-708, -510, -314, -131], "900 K": [-753, -554, -357, -164]}, "third": {"300 K": [-581, -384, -197, -108], "600 K": [-718, -520, -327, -167], "900 K": [-778, -580, -384, -197]}}, "conductivity_over_relaxation_time_1e18_per_ohm_m_s": {"300 K": [0.018, 0.18, 1.8, 15], "600 K": [0.015, 0.15, 1.5, 13], "900 K": [0.012, 0.12, 1.2, 11]}, "conductivity_over_relaxation_time_by_axis_1e18_per_ohm_m_s": {"best conducting": {"300 K": [0.041, 0.41, 4.0, 36], "600 K": [0.035, 0.35, 3.5, 32], "900 K": [0.029, 0.29, 2.9, 26]}, "second": {"300 K": [0.012, 0.12, 1.2, 9.0], "600 K": [0.009, 0.09, 0.88, 7.2], "900 K": [0.0069, 0.069, 0.68, 5.8]}, "third": {"300 K": [0.0019, 0.019, 0.17, 0.97], "600 K": [0.0013, 0.012, 0.12, 1.0], "900 K": [0.0011, 0.011, 0.1, 0.96]}}, "undoped_seebeck_coefficient_microvolt_per_K": {"900 K": -651}, "undoped_seebeck_coefficient_with_scattering_by_density_of_states_microvolt_per_K": {"900 K": -796}, "undoped_seebeck_coefficient_by_axis_microvolt_per_K": {"best conducting": {"900 K": -999}, "second": {"900 K": -167}, "third": {"900 K": 560}}, "undoped_conductivity_over_relaxation_time_1e18_per_ohm_m_s": {"900 K": 0.00014}, "undoped_conductivity_over_relaxation_time_by_axis_1e18_per_ohm_m_s": {"best conducting": {"900 K": 0.00028}, "second": {"900 K": 0.00011}, "third": {"900 K": 3.7e-05}}, "undoped_carriers_of_each_sign_per_cm3": {"900 K": 8900000000000000.0}, "fermi_level_above_the_conduction_band_bottom_eV": {"300 K": [-0.12, -0.06, 0.01, 0.11], "600 K": [-0.3, -0.19, -0.06, 0.08], "900 K": [-0.51, -0.34, -0.16, 0.05]}, "conductivity_mass_in_electron_masses": {"300 K": [1.5, 1.5, 1.6, 1.8], "600 K": [1.9, 1.9, 1.9, 2.1], "900 K": [2.3, 2.3, 2.3, 2.6]}, "seebeck_mass_in_electron_masses": {"300 K": [2.7, 2.8, 2.9, 3.5], "600 K": [3.0, 3.0, 3.0, 2.9], "900 K": [2.6, 2.6, 2.6, 2.4]}, "highest_power_factor_over_relaxation_time_1e10_W_per_m_K2_s": {"300 K": 15, "600 K": 29, "900 K": 32}, "doping_at_that_power_factor_per_cm3": {"300 K": 7e+20, "600 K": 7e+20, "900 K": 8e+20}, "seebeck_coefficient_at_that_power_factor_microvolt_per_K": {"300 K": -116, "600 K": -170, "900 K": -191}, "gap_of_these_bands_eV": 1.83}, "ground_state": {"method": "r²SCAN", "program": "dft", "energy_above_hull_meV_per_atom": 0, "magnetic_order": "none"}, "notes_on_the_results": {"notes": ["The bands have a gap of 1.83 eV, against a gap of 1.83 eV without spin–orbit coupling.", "Within 0.3 eV of their bottom, the conduction bands have minima at Γ (one valley).", "The undoped values hang on the gap, and the coefficient above all on the assumption that electrons and holes have the same relaxation time. At 900 K they hold only for a perfect crystal, since a real one's defects can outnumber so few carriers. At 900 K the coefficient can be tens of μV/K off, since the sums count no state over 18 kT from the Fermi level. At 300 and 600 K the gap is too wide for the sums to give them.", "The values without an axis are for grains of all orientations side by side. In so low a symmetry the axes are the conductivity's principal ones, which are found anew at each doping and temperature. It can conduct under 5% as well along the third as it does at best, so the coefficient there is of little use."]}, "run_times": {"this_property": ["r²SCAN+SOC single point with band energies, 4 runs (21 atoms, 48 k-points): from 21 s (bands at 14 k-points) to 78 s (bands at 153 k-points) on 16 vCPUs (AMD EPYC), summing to 3.5 min.", "BoltzTraP2, band interpolation and Boltzmann transport (21 atoms, 10 bands, 365 irreducible k-points): 8 s on 4 vCPUs (AMD EPYC).", "BoltzTraP2, band interpolation and search for valleys (21 atoms, 10 bands, 365 irreducible k-points): 5 s on 4 vCPUs (AMD EPYC).", "Together these used 57 vCPU-minutes."]}}